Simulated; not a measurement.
{"film": "amorphous In–Zn oxide (In:Zn = 1:2)", "defect": "two H in an oxygen vacancy", "method": "Plane-wave PAW DFT in VASP 6.6.1, with the potentials In_d, Ga_d_GW, Zn, O and H, at 450 eV, in a periodic amorphous cell of about 72 metal atoms, made self-consistent at the one k-point (¼, ¼, ¼). Each run begins with a rough one in PBEsol, which in a charged cell gives a BRMIX warning, as it starts from neutral atoms. Every run is a single point at a structure that r²SCAN relaxed in our DFT code, in a cell that a learned potential had quenched. A defect's structure is a minimum from a search about one site. It needn't be the lowest there, nor its charge the stable one. The cell has one defect for about 100 O, and a uniform background cancels any charge. Its O are matched to the perfect film's by the least movement, which also names any vacant site, and a distance from the defect is from the nearest of that site and its H. r²SCAN and LAK are meta-GGAs, and HSE06 is a screened hybrid. A quadrupole coupling, as NMR sees it, is C_Q = eQV_zz/h, where V_zz is the largest principal value in size of the electric field gradient at the nucleus, with the atoms at rest and no spin. η is that tensor's asymmetry, from 0 to 1, and near 1 the sign of C_Q means little. Q is 2.85783 for ²H, −25.58 for ¹⁷O, 772 for ¹¹⁵In, 107 for ⁷¹Ga and 122 for ⁶⁷Zn, in mb (Pyykkö, Mol. Phys. 116, 1328, 2018), the last good to 8%. The cores are frozen, so their polarisation is left out. The atoms described are any H, any hydroxyl's O, the nearest metal to any H on metal and, where electrons are trapped, the nearby metal or pair of metals whose spheres gain most s electrons in r²SCAN. Beside an H, those must also match the metals that hold the electrons in our DFT code. If that leaves no O or no metal, the most changed one is added, which is that within 4 Å whose 1s level the defect moves most, up or down. In, Ga and Zn count as bonded to O within 2.65, 2.35 and 2.5 Å, and to H within 2.45, 2.2 and 2.25, and H to O within 1.3.", "film's_making": "The film is modelled by 7 cubic, periodic and stoichiometric cells of 156 atoms, with no surface and no hydrogen of their own. A learned potential cooled each from a melt, at 10 K/ps from 1,900 to 700 K, at no pressure. 1 more of this film's cells was dropped for beginning to crystallise. r²SCAN relaxed the cells to zero pressure, though a cube keeps a shear stress of about 1 GPa, and aged them: it put a vacancy (neutral, and +2) or a proton at each O, or a hydride beside each metal atom, relaxed, undid that and relaxed again, and kept any form that was over 0.04 eV lower with no O–O or metal–metal bond. A wider search can still find lower ones. A sputtered or ALD film isn't made so, and its structure may differ.", "known_errors": "Against PySCF's r²SCAN with all electrons in 11 small molecules, the gradients at In, Ga and Zn were on average 10 to 12% too small with the usual potentials, and 2 to 4% with semicore ones, which free the next s and p shells. With either they were about 4% too small at O, and 3% too large at H. In four cells of amorphous InGaZnO₄, semicore potentials raised In's by 10%, Ga's by 9% and Zn's by 4%. No value here is corrected for that. In five defects' cells with the usual potentials, a cutoff of 600 eV or four k-points moved an element's in r²SCAN by under 1% on average. No larger cell was tried, and no second code has repeated a film.", "lab_check": "Against seven measured couplings of Zn, Ga and O in crystalline oxides and hydroxides, r²SCAN's median miss was 20%, which misses our bar of 15%, LAK's 20% and HSE06's 18%. r²SCAN's were 20 to 26% too small at three Ga, 43% at the one Zn, and up to 17% too large at three O. With semicore potentials, which we tried afterwards, its median miss was 18%. We found none at In or H, or in a film.", "series": "Quadrupole couplings: pairs of H in oxygen vacancies in amorphous In–Zn oxide (In:Zn = 1:2)", "cell": {"name": "cell 4, site 146", "atoms_with_no_defect": "In24 Zn48 O84", "side_Å": 12.48, "film's_density_g/cm³": 6.17}, "charge": "+2", "hydrogen_is": "one H on metal and a hydroxyl", "metals_about_the_vacant_site_in_the_perfect_film": "In2Zn", "atoms_within_4_Å_of_the_defect_or_described_below,_by_their_numbers_in_this_cell,_xyz_in_Å": "the vacant site: 0.18 -0.22 -0.42; H 155: 0.00 0.00 0.00; H 156: 0.60 0.90 -2.74; O 153: -0.30 1.29 -2.64; Zn 66: 1.11 1.13 0.45; O 142: 2.23 0.34 -3.15; In 13: -1.58 0.35 -1.19; In 20: 0.41 -2.12 0.23; O 138: -1.28 -2.05 -0.99; Zn 41: -1.30 0.52 -4.20; Zn 27: 2.69 2.19 -2.75; O 92: 2.46 -1.84 -0.31; Zn 51: 1.78 -1.44 -3.74; O 127: 2.48 1.69 -0.80; O 77: -0.14 -1.43 -4.18; O 128: 1.93 0.43 2.07; O 136: -3.07 -0.35 0.27; O 145: 0.65 2.84 1.20; In 17: 3.25 -0.22 -1.38; O 115: 0.55 -2.18 2.31; O 82: -2.33 2.29 -0.64; O 126: 1.98 3.92 -3.04; O 116: -2.45 -0.51 -2.91; Zn 60: 0.23 4.45 -2.45; Zn 67: -1.11 3.42 0.39; Zn 32: -2.92 -0.84 2.11; O 72: 0.10 3.22 -5.59; O 75: -0.82 0.30 -6.14; In 8: -1.47 -2.56 -3.06; Zn 42: 1.94 -1.11 3.23; Zn 35: 0.52 1.53 5.81; Zn 70: -3.30 -2.17 -0.56", "nuclei": [{"nucleus": "²H of atom 155", "is": "an H on metal", "neighbours_(and_how_many_O_each_metal_has)": "Zn at 1.65 Å (3 O), In at 2.00 Å (5 O), In at 2.17 Å (4 O); nearest O at 2.61 and 2.86 Å", "C_Q_MHz": {"r²SCAN": 0.049, "LAK": 0.051, "HSE06": 0.051}, "η": {"r²SCAN": 0.83, "LAK": 0.85, "HSE06": 0.85}}, {"nucleus": "²H of atom 156", "is": "a hydroxyl's H", "neighbours_(and_how_many_O_each_metal_has)": "nearest O at 0.987 and 1.78 Å; its O has Zn at 2.00 Å (5 O), In at 2.15 Å (5 O)", "C_Q_MHz": {"r²SCAN": 0.227, "LAK": 0.226, "HSE06": 0.227}, "η": {"r²SCAN": 0.01, "LAK": 0.01, "HSE06": 0.01}}, {"nucleus": "¹⁷O of atom 153", "is": "a hydroxyl's O", "neighbours_(and_how_many_O_each_metal_has)": "Zn at 2.00 Å (5 O), In at 2.15 Å (5 O); H at 0.987 Å", "from_the_defect_Å": 0.99, "in_the_perfect_film": "Zn at 2.01 Å (4 O), Zn at 2.04 Å (5 O), Zn at 2.09 Å (4 O), In at 2.21 Å (5 O)", "moved_from_there_Å": 0.52, "in_the_perfect_film_in_r²SCAN": {"C_Q_MHz": -2.8, "η": 0.99}, "C_Q_MHz": {"r²SCAN": -4.73, "LAK": -4.93, "HSE06": -4.86}, "η": {"r²SCAN": 0.71, "LAK": 0.64, "HSE06": 0.72}}, {"nucleus": "⁶⁷Zn of atom 66", "is": "the nearest metal to an H on metal", "neighbours": "O at 1.93, 1.94 and 1.95 Å; H at 1.65 Å; nearest metal In at 2.91 Å", "from_the_defect_Å": 1.65, "in_the_perfect_film": "O at 1.88, 1.94, 1.95 and 1.96 Å; nearest metal In at 2.87 Å", "moved_from_there_Å": 0.12, "in_the_perfect_film_in_r²SCAN": {"C_Q_MHz": 18.9, "η": 0.69}, "C_Q_MHz": {"r²SCAN": 10.2, "LAK": 10.3, "HSE06": 10.3}, "η": {"r²SCAN": 0.48, "LAK": 0.48, "HSE06": 0.45}}], "other_atoms_within_4_Å": {"columns": "the atom (and its neighbours), its distance from the defect in Å, C_Q in MHz in the perfect film in r²SCAN, the same here in r²SCAN, LAK and HSE06, and η here in r²SCAN", "rows": ["O 142 (InZn2, was In2Zn2) 1.78 3.14 4.54 4.32 4.68 0.61", "In 13 (5 O and 1 H, was 5 O) 2.00 124 156 151 165 0.33", "In 20 (4 O and 1 H, was 5 O) 2.03 -235 -159 -158 -170 0.66", "O 138 (In3Zn, was In2Zn) 2.41 5.29 -4.13 -3.86 -4.39 0.55", "Zn 41 (5 O) 2.42 -12.7 -14.9 -15.2 -15.4 0.50", "Zn 27 (4 O) 2.46 -18.0 -22.4 -22.7 -23.4 0.41", "O 92 (In2Zn2) 2.80 2.35 2.80 2.66 2.99 0.32", "Zn 51 (4 O) 2.81 30.5 24.5 24.9 24.7 0.61", "O 127 (InZn3) 2.81 -1.40 -2.40 -2.32 -2.42 0.90", "O 77 (In2Zn2) 2.84 -3.17 -3.56 -3.38 -3.75 0.71", "O 128 (InZn3) 2.86 2.23 -2.07 -1.98 2.15 0.94", "O 136 (InZn3) 3.10 2.47 2.65 2.45 2.77 0.63", "O 145 (InZn3) 3.15 2.88 3.26 3.10 3.38 0.75", "In 17 (5 O) 3.18 100 -186 -183 -200 0.36", "O 115 (InZn3) 3.22 -2.55 -3.28 -3.11 -3.48 0.61", "O 82 (InZn3) 3.33 2.11 2.53 2.32 2.68 0.70", "O 126 (InZn3) 3.34 -2.33 1.82 1.72 1.90 0.99", "O 116 (In2Zn2) 3.36 1.94 1.73 1.71 1.81 0.70", "Zn 60 (4 O) 3.59 24.5 36.3 37.1 37.2 0.48", "Zn 67 (4 O) 3.62 18.4 17.8 18.1 18.1 0.27", "Zn 32 (4 O, was 3 O) 3.70 52.1 42.7 43.8 43.5 0.09", "O 72 (Zn4) 3.71 2.09 2.19 2.04 2.27 0.47", "O 75 (In2Zn2) 3.74 -2.06 -2.32 -2.21 -2.44 0.42", "In 8 (5 O) 3.90 225 143 142 151 0.87", "Zn 42 (4 O) 3.92 20.3 22.2 22.7 22.5 0.63", "Zn 35 (4 O) 3.98 -18.3 -17.6 -17.9 -18.3 0.26", "Zn 70 (4 O) 3.99 17.9 20.7 21.0 20.8 0.65"]}, "run_times": ["r²SCAN ground state, with core levels and field gradients, in VASP, 2 runs (156 to 157 atoms): 566 to 675 s each on 16 vCPUs (AMD EPYC, Intel Xeon).", "LAK ground state, with core levels and field gradients, in VASP (157 atoms): 816 s on 16 vCPUs (AMD EPYC).", "HSE06 ground state, with core levels and field gradients, in VASP (157 atoms): 2,526 s on 16 vCPUs (AMD EPYC)."]}